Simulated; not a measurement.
{"material": "amorphous SiO₂/largely crystalline HfO₂ with an oxide layer of 50% Ce and 50% Nb", "family": "dipole layers between amorphous silica and largely crystalline hafnia", "design": {"dopant": "Nb", "codopant": "Ce", "share": 50}, "added_cations_1e14_per_cm2": {"Ce": 3.63, "Nb": 3.63}, "method": "Learned potentials made this structure. NEP89 quenched the two films, and PET-MAD relaxed them, and then, with every mass set to 25 u, melted the middle of the stack at 5000 K, held it at 3200 K for 4.5 ps, cooled it to 1400 K in 9 ps and then to 100 K, and relaxed it. r²SCAN at 500 eV (PAW, Γ point, dipole correction) then relaxed it for up to 12 steps, towards 0.12 eV/Å. Atoms tagged 0 stayed where the potentials put them, and those tagged 2 moved as one body. The undoped stacks' and crystalline oxides' values were calculated beforehand in the DFT code, with the same PAW files. A threshold shift is the vacuum step of a blank, which is the same stack with a layer of HfO₂, less this stack's.", "check_against_measurements": "This method missed its check: for six elements, differences between mean shifts were 0.32 V off, where 0.25 was allowed and predicting no change gives 0.44. That supports a large change's direction, and not its size. The other quantities are unchecked. No measured shift was compared for Ce. No measured shift was compared for Nb.", "limits": "There is no silicon channel, gate metal or fixed charge, and the layer was put at the interface by hand. The potentials have no explicit long-range electrostatics. PET-MAD's energies favour large dipoles more than r²SCAN's do, so it probably exaggerates differences between layers. The slab's free faces can set its gap. The melt's height is fixed by an assumed volume for each oxide, which the added thickness mostly repeats.", "note": "This is one small glass. Its step scatters from glass to glass by 0.6 to 1.2 V, depending on the layer, so only the mean of many is a prediction. A state's shares are as the DFT code divides it among the atoms, and another division would give other shares.", "zero_of_the_shifts": "The blank only adds HfO₂ to HfO₂, which should shift nothing, yet its vacuum step lies 0.26 ± 0.05 V from that of the stack with no layer, for an unknown cause. So the zero of these shifts is unsure by about that much, and those from the blank were mostly more negative than the measured ones.", "threshold_shift_of_all_cells_V": {"mean": -0.477, "standard_error": 0.052, "cells": 123, "mean_from_the_stack_with_no_layer": -0.204}, "r2SCAN": {"vacuum_step_hafnia_less_silica_eV": -1.487, "slab_gap_eV": 1.694, "highest_filled_state_shares": {"O": 0.93, "Si": 0.0, "Hf": 0.04, "Ce": 0.01, "Nb": 0.01}, "lowest_empty_state_shares": {"O": 0.04, "Si": 0.0, "Hf": 0.0, "Ce": 0.96, "Nb": 0.0}, "threshold_shift_V": -0.158, "largest_force_left_eV_per_angstrom": 0.117, "dopants": {"Ce": {"effective_coordination_number": 4.7, "oxygen_bond_angstrom": 2.199, "share_of_its_oxygens_on_Si": 0.37, "share_of_its_oxygens_on_Hf": 0.58}, "Nb": {"effective_coordination_number": 5.39, "oxygen_bond_angstrom": 1.973, "share_of_its_oxygens_on_Si": 0.22, "share_of_its_oxygens_on_Hf": 0.74}}, "Si_O_Si_bridges": 40, "oxygens_on_one_Si": 16, "O_O_bonds": 0}, "structure_from_the_learned_potentials": {"cell_angstrom": [10.5, 10.5, 30.0], "elements": "O O O O O O Si Si Si O O O Si O Si Si Si Si O O O O O Si O O O Si O O Si O O O Si O O O Si O O Si O O O O O Si Si O Si O O O O O Si O O Si O Si O Si Si Si O O Si O O O O Hf Hf O Hf Hf O O Hf O O O Hf O O O O O O O Hf O Hf O O O O O Hf Hf O O O Hf Hf Hf O Hf O Hf O O O Hf O Hf O O O O O Hf O O O O O Hf O O Hf O Hf O O O Hf O O Hf Hf O Ce Ce O O O O O Nb O O Nb Nb O O Ce Nb O O O Ce O O O O O O", "tags": "11001100000011010001100001110101101101101100000100001011100001010101011112222112122221212122212121222122211211112112121221211112221211111111221211111111111111111111111111", "positions_angstrom": [[7.466, 6.371, 12.151], [2.733, 4.57, 10.232], [2.245, 6.961, 6.171], [9.739, 0.756, 5.385], [1.359, 8.236, 12.643], [7.852, 9.959, 9.755], [4.377, 3.445, 6.953], [8.325, 4.834, 6.733], [2.793, 5.748, 7.1], [3.972, 4.904, 6.32], [1.731, 2.239, 9.023], [9.006, 8.667, 5.712], [5.234, 9.722, 12.393], [3.643, 9.343, 12.341], [6.05, 4.673, 8.961], [9.238, 9.856, 10.652], [5.438, 9.182, 6.789], [8.047, 7.608, 6.509], [8.058, 1.578, 7.155], [8.937, 2.725, 14.074], [3.146, 7.094, 10.947], [2.16, 9.079, 7.922], [0.265, 2.458, 6.961], [9.608, 6.411, 8.744], [4.755, 3.789, 8.513], [6.888, 3.882, 10.105], [10.384, 2.528, 16.55], [10.283, 7.961, 12.87], [3.973, 8.956, 6.114], [9.562, 0.823, 11.255], [6.451, 1.424, 7.033], [7.552, 2.079, 12.021], [0.712, 1.765, 13.195], [10.213, 9.863, 7.592], [8.895, 5.82, 11.76], [0.436, 3.331, 11.054], [1.187, 9.284, 5.514], [5.26, 5.807, 9.861], [2.299, 2.225, 13.148], [9.506, 5.06, 7.846], [9.291, 6.091, 10.238], [9.766, 8.966, 17.802], [5.422, 9.258, 8.432], [1.712, 4.614, 7.571], [3.032, 2.526, 6.839], [6.487, 8.022, 6.382], [5.645, 2.652, 6.321], [3.608, 5.946, 9.914], [9.346, 2.083, 6.295], [3.34, 6.514, 8.412], [2.411, 8.58, 6.386], [6.914, 4.845, 7.58], [3.152, 1.264, 14.058], [8.411, 7.38, 8.118], [0.18, 9.49, 9.963], [6.173, 5.084, 17.995], [1.953, 3.125, 10.438], [0.404, 7.352, 8.515], [8.251, 6.157, 5.796], [1.647, 2.975, 7.594], [6.047, 0.08, 6.229], [2.933, 7.892, 12.361], [5.942, 1.275, 8.566], [7.102, 3.606, 11.684], [10.173, 9.781, 5.971], [6.226, 10.327, 9.433], [8.738, 3.546, 5.811], [5.562, 10.308, 10.891], [0.667, 8.96, 8.536], [6.11, 4.024, 12.875], [9.254, 8.782, 11.882], [2.733, 2.245, 11.557], [9.764, 8.141, 14.371], [1.944, 4.553, 23.083], [8.941, 4.547, 23.089], [0.192, 0.412, 22.791], [0.197, 7.137, 24.184], [8.877, 7.064, 15.747], [8.996, 5.446, 17.544], [7.195, 5.662, 22.804], [3.955, 0.473, 15.721], [7.195, 0.413, 22.798], [5.446, 5.993, 24.615], [0.176, 3.134, 22.6], [3.693, 1.884, 24.184], [0.854, 6.728, 19.489], [1.942, 0.744, 24.601], [2.005, 4.444, 21.009], [5.44, 3.181, 24.569], [7.231, 6.464, 20.088], [1.952, 8.437, 24.547], [3.711, 8.386, 22.596], [0.188, 1.885, 24.183], [10.225, 1.729, 20.162], [3.702, 7.139, 24.184], [8.672, 10.139, 21.061], [8.948, 8.434, 24.561], [6.896, 7.577, 15.506], [1.948, 5.997, 24.607], [1.935, 3.183, 24.55], [5.447, 9.798, 23.08], [0.724, 5.887, 17.683], [8.944, 0.739, 24.609], [3.696, 0.413, 22.789], [5.452, 8.435, 24.559], [7.312, 8.598, 20.114], [5.23, 6.178, 19.404], [5.446, 4.548, 23.092], [1.699, 9.564, 20.914], [6.99, 1.222, 20.713], [6.138, 8.125, 18.53], [6.29, 9.169, 16.758], [5.438, 0.738, 24.607], [7.089, 0.535, 16.026], [5.95, 8.341, 12.82], [7.191, 1.885, 24.191], [5.093, 2.321, 15.927], [8.943, 9.798, 23.082], [5.123, 0.273, 17.511], [8.95, 5.991, 24.613], [3.701, 3.134, 22.603], [8.103, 5.449, 14.811], [3.699, 5.661, 22.799], [9.175, 3.864, 15.748], [5.216, 4.758, 20.89], [2.443, 6.156, 16.78], [5.974, 9.836, 20.939], [8.934, 3.182, 24.567], [7.189, 3.132, 22.606], [1.945, 9.803, 23.076], [0.05, 7.736, 17.086], [0.193, 5.659, 22.798], [3.904, 3.218, 20.26], [0.509, 4.046, 18.636], [10.498, 10.254, 20.196], [9.252, 4.395, 20.74], [2.3, 3.777, 13.651], [5.214, 1.863, 20.862], [1.396, 1.963, 17.619], [2.191, 2.279, 19.547], [0.191, 8.384, 22.598], [7.199, 7.139, 24.191], [7.893, 4.765, 19.069], [7.201, 8.383, 22.601], [6.702, 2.029, 14.3], [2.397, 5.462, 14.842], [4.988, 2.675, 18.407], [5.633, 0.401, 13.466], [10.155, 6.34, 12.605], [3.744, 4.805, 18.755], [3.528, 6.882, 13.504], [6.531, 1.641, 17.626], [0.162, 5.397, 15.652], [0.119, 10.325, 18.151], [4.389, 4.017, 17.057], [0.413, 3.457, 20.392], [7.29, 0.285, 18.87], [8.686, 4.194, 11.89], [2.135, 7.263, 20.918], [9.727, 2.377, 12.241], [4.68, 9.156, 15.59], [7.508, 3.022, 16.531], [9.321, 8.596, 19.341], [6.087, 6.455, 13.805], [7.45, 2.766, 19.268], [2.652, 3.377, 16.72], [8.448, 8.911, 16.882], [2.334, 0.532, 16.75], [4.638, 5.069, 15.505], [3.756, 7.433, 19.81]]}, "structure_after_r2SCAN": {"cell_angstrom": [10.5, 10.5, 30.0], "elements": "O O O O O O Si Si Si O O O Si O Si Si Si Si O O O O O Si O O O Si O O Si O O O Si O O O Si O O Si O O O O O Si Si O Si O O O O O Si O O Si O Si O Si Si Si O O Si O O O O Hf Hf O Hf Hf O O Hf O O O Hf O O O O O O O Hf O Hf O O O O O Hf Hf O O O Hf Hf Hf O Hf O Hf O O O Hf O Hf O O O O O Hf O O O O O Hf O O Hf O Hf O O O Hf O O Hf Hf O Ce Ce O O O O O Nb O O Nb Nb O O Ce Nb O O O Ce O O O O O O", "tags": "11001100000011010001100001110101101101101100000100001011100001010101011112222112122221212122212121222122211211112112121221211112221211111111221211111111111111111111111111", "positions_angstrom": [[7.415, 6.444, 12.062], [2.738, 4.6, 10.23], [2.245, 6.961, 6.171], [9.739, 0.756, 5.385], [1.377, 8.249, 12.641], [7.857, 9.983, 9.73], [4.377, 3.445, 6.953], [8.325, 4.834, 6.733], [2.793, 5.748, 7.1], [3.972, 4.904, 6.32], [1.731, 2.239, 9.023], [9.006, 8.667, 5.712], [5.216, 9.851, 12.372], [3.632, 9.435, 12.287], [6.05, 4.673, 8.961], [9.249, 9.919, 10.619], [5.438, 9.182, 6.789], [8.047, 7.608, 6.509], [8.058, 1.578, 7.155], [8.975, 2.888, 14.031], [3.15, 7.147, 10.91], [2.16, 9.079, 7.922], [0.265, 2.458, 6.961], [9.608, 6.411, 8.744], [4.755, 3.789, 8.513], [6.913, 3.884, 10.077], [10.39, 2.789, 16.527], [10.282, 8.053, 12.86], [3.973, 8.956, 6.114], [9.577, 0.905, 11.177], [6.451, 1.424, 7.033], [7.576, 2.142, 12.014], [0.702, 1.795, 13.157], [10.213, 9.863, 7.592], [8.865, 5.908, 11.751], [0.443, 3.396, 11.027], [1.187, 9.284, 5.514], [5.264, 5.807, 9.864], [2.264, 2.333, 13.12], [9.506, 5.06, 7.846], [9.336, 6.125, 10.247], [9.769, 9.264, 17.716], [5.422, 9.258, 8.432], [1.712, 4.614, 7.571], [3.032, 2.526, 6.839], [6.487, 8.022, 6.382], [5.645, 2.652, 6.321], [3.615, 5.966, 9.908], [9.346, 2.083, 6.295], [3.34, 6.514, 8.412], [2.411, 8.58, 6.386], [6.914, 4.845, 7.58], [3.146, 1.44, 14.066], [8.411, 7.38, 8.118], [0.192, 9.513, 9.956], [6.202, 5.386, 17.883], [1.96, 3.156, 10.414], [0.404, 7.352, 8.515], [8.251, 6.157, 5.796], [1.647, 2.975, 7.594], [6.047, 0.08, 6.229], [2.952, 7.974, 12.302], [5.942, 1.275, 8.566], [7.127, 3.665, 11.656], [10.173, 9.781, 5.971], [6.231, 10.339, 9.416], [8.738, 3.546, 5.811], [5.567, 10.383, 10.868], [0.667, 8.96, 8.536], [6.123, 4.085, 12.836], [9.263, 8.87, 11.871], [2.74, 2.298, 11.546], [9.783, 8.305, 14.354], [1.983, 4.963, 22.977], [8.98, 4.957, 22.983], [0.232, 0.822, 22.685], [0.237, 7.546, 24.078], [8.842, 7.281, 15.748], [9.011, 5.79, 17.476], [7.234, 6.072, 22.698], [3.95, 0.703, 15.738], [7.234, 0.823, 22.692], [5.486, 6.403, 24.509], [0.216, 3.543, 22.494], [3.733, 2.294, 24.078], [0.936, 7.082, 19.391], [1.982, 1.154, 24.495], [2.041, 4.82, 20.907], [5.48, 3.591, 24.462], [7.256, 6.79, 19.988], [1.992, 8.846, 24.441], [3.75, 8.796, 22.49], [0.228, 2.295, 24.077], [10.272, 2.08, 20.017], [3.741, 7.548, 24.078], [8.704, 10.506, 20.962], [8.987, 8.844, 24.455], [6.875, 7.779, 15.498], [1.987, 6.407, 24.501], [1.975, 3.593, 24.444], [5.487, 10.208, 22.974], [0.778, 6.214, 17.593], [8.983, 1.148, 24.503], [3.736, 0.823, 22.683], [5.491, 8.845, 24.453], [7.336, 8.944, 20.059], [5.269, 6.521, 19.269], [5.486, 4.958, 22.986], [1.729, 9.952, 20.795], [7.03, 1.59, 20.629], [6.154, 8.442, 18.481], [6.298, 9.42, 16.687], [5.478, 1.148, 24.501], [7.074, 0.765, 15.928], [5.976, 8.508, 12.829], [7.231, 2.294, 24.085], [5.099, 2.572, 15.871], [8.982, 10.208, 22.976], [5.174, 0.544, 17.471], [8.99, 6.401, 24.507], [3.741, 3.544, 22.497], [8.105, 5.671, 14.756], [3.738, 6.07, 22.693], [9.2, 4.072, 15.646], [5.245, 5.136, 20.786], [2.475, 6.46, 16.644], [6.008, 10.215, 20.84], [8.974, 3.592, 24.461], [7.229, 3.541, 22.5], [1.985, 10.212, 22.97], [0.057, 8.03, 17.01], [0.233, 6.069, 22.692], [3.945, 3.584, 20.2], [0.548, 4.39, 18.541], [10.51, 10.604, 20.078], [9.3, 4.766, 20.624], [2.203, 3.895, 13.586], [5.269, 2.246, 20.802], [1.438, 2.326, 17.582], [2.224, 2.647, 19.516], [0.231, 8.794, 22.492], [7.239, 7.548, 24.084], [7.926, 5.098, 19.007], [7.24, 8.793, 22.495], [6.676, 2.186, 14.239], [2.367, 5.633, 14.741], [5.019, 2.98, 18.336], [5.571, 0.556, 13.424], [10.099, 6.433, 12.632], [3.77, 5.136, 18.648], [3.598, 6.989, 13.433], [6.557, 1.938, 17.567], [0.191, 5.592, 15.605], [0.117, 10.625, 18.05], [4.438, 4.3, 16.982], [0.468, 3.808, 20.309], [7.35, 0.614, 18.784], [8.688, 4.277, 11.875], [2.187, 7.694, 20.811], [9.737, 2.448, 12.201], [4.646, 9.378, 15.588], [7.521, 3.269, 16.442], [9.328, 8.916, 19.263], [6.094, 6.603, 13.791], [7.467, 3.099, 19.18], [2.675, 3.699, 16.642], [8.443, 9.179, 16.816], [2.374, 0.842, 16.817], [4.678, 5.28, 15.39], [3.808, 7.779, 19.714]]}, "run_times": ["melt and quench of 2 cells with the learned potential PET-MAD, 64 runs (170 atoms): 2,594 to 6,460 s each on 4 vCPUs (AMD EPYC, Intel Xeon).", "r²SCAN relaxation, 128 runs (170 atoms): 470 to 13,228 s each on 16 vCPUs (AMD EPYC, Intel Xeon).", "HSE06 single point, 4 runs (170 atoms): 803 to 1,091 s each on 16 vCPUs (AMD EPYC)."]}